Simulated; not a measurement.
{"formula": "Y3CuSnS7", "space_group": "P6_3", "property": "band gap", "method": {"name": "HSE06, without phonons or spin–orbit coupling, but for the values that name the coupling", "program": "dft", "known_error": "In our tests on 80 compounds of Cu or Ag, HSE06 missed the measured gap by 0.35 eV on average, and was usually too narrow."}, "notes": ["HSE06's band edges were sought on its k-mesh, at points where the ground state's bands lie at or near their edges, and where its own levels pointed to a narrower gap. So a place that symmetry doesn't fix is usually taken from those bands, and is only rough.", "The change that spin–orbit coupling makes to the gap is from HSE06 made self-consistent with it.", "Coordinates of k are in the reciprocal axes of the conventional cell."], "values": {"band_gap_eV": 2.55, "gap_type": "direct", "valence_top_at": "near k = (0, 0, 0.36)", "conduction_bottom_at": "near k = (0, 0, 0.36)", "least_direct_gap_eV": 2.55, "band_gap_with_spin_orbit_eV": 2.55, "least_direct_gap_with_spin_orbit_eV": 2.55}, "structure": {"cell": {"a": 9.736, "c": 6.259}, "sites": [["Y", "6c", 0.1526, 0.3602, 0], ["Cu", "2a", 0, 0, 0.3847], ["Sn", "2b", "1/3", "2/3", 0.5648], ["S", "2b", "1/3", "2/3", 0.184], ["S", "6c", 0.0831, 0.5612, 0.7449], ["S", "6c", 0.1161, 0.2607, 0.4173]], "relaxed_in": "r²SCAN", "starting_structure": "a calculated one from the Materials Project"}, "ground_state": {"method": "r²SCAN", "program": "dft", "energy_above_hull_meV_per_atom": 15, "band_gap_eV": 1.84, "band_gap_with_spin_orbit_eV": 1.82, "magnetic_order": "none"}, "run_times": {"this_property": ["HSE06 single point with band energies, 2 runs (24 atoms): 34 s (12 k-points, bands at 1 k-point) and 65 s (36 k-points, bands at 2 k-points) on 16 vCPUs (AMD EPYC).", "HSE06+SOC single point with band energies (24 atoms, 12 k-points, bands at 1 k-point): 2.8 min on 32 vCPUs (AMD EPYC).", "Together these used 2.0 vCPU-hours."]}}